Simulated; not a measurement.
{"formula": "HoLu2N3", "space_group": "P-3m1", "property": "effective masses", "method": {"name": "r²SCAN without spin–orbit coupling or phonons, as the bare bands' conductivity masses, averaged over each edge's carriers at 300 K", "program": "Our DFT code and BoltzTraP2 26.3.1"}, "notes": ["A carrier's mass is the harmonic mean over directions.", "The distance to the next band is the least at one k-point, among the states within 0.1 eV of the edge.", "Real 4f levels, which are left out, can lie within the gap, and then take the place of a band edge.", "The remaining notes are on the crystal's structure and ground state.", "Ho is calculated as trivalent, with its 4f electrons held in the core, so their moment and levels are left out. Its PAW file is pslibrary's, regenerated with an added f projector that was set by agreement with VASP."], "caution": "Some of these results are doubtful; see the notes after them.", "structure": {"cell": {"a": 3.377, "c": 8.271}, "sites": [["Ho", "1a", 0, 0, 0], ["Lu", "2d", "1/3", "2/3", 0.3353], ["N", "1b", 0, 0, 0.5], ["N", "2d", "1/3", "2/3", 0.8293]], "relaxed_in": "r²SCAN", "starting_structure": "a calculated one from the Open Quantum Materials Database"}, "values": {"electron_mass_mₑ": 0.18, "electron_density_of_states_mass_mₑ": 0.54, "effective_density_of_conduction_states_at_300_K_per_cm3": 9.9e+18, "conduction_bottom_at": "M", "distance_to_the_next_conduction_band_eV": 3.68, "hole_mass_mₑ": 0.46, "hole_masses_by_direction_mₑ": {"in the ab plane": 0.46, "along c": 0.47}, "hole_density_of_states_mass_mₑ": 1.1, "effective_density_of_valence_states_at_300_K_per_cm3": 2.8e+19, "valence_top_at": "Γ", "distance_to_the_next_valence_band_eV": 0.0}, "ground_state": {"method": "r²SCAN", "program": "our DFT code", "energy_above_hull_meV_per_atom": 3, "magnetic_order_without_4f_moments": "none"}, "notes_on_the_results": {"notes": ["Three bands meet at the valence top, to within 5 meV.", "The gap of these bands, 0.26 eV, is well under HSE06's, 0.86, so a light band's mass is probably too light.", "The remaining notes are on the crystal's structure and ground state.", "In r²SCAN, a gap as narrow as this crystal's is often half the real one, or less."], "on_the_method": {"known_error": "These bands' gap is far from HSE06's, which our tests don't cover, and a light band's mass can then be off by a factor of two or more."}}, "run_times": {"this_property": ["Our DFT code, r²SCAN single point with band energies, 6 runs (6 atoms, 243 k-points): from 14 s (bands at 69 k-points) to 25 s (bands at 320 k-points) on 4 vCPUs (Intel Xeon), summing to 1.9 min.", "BoltzTraP2, band interpolation and Boltzmann transport (6 atoms, 4 bands, 729 irreducible k-points): 36 s on 4 vCPUs (AMD EPYC).", "Together these used 10 vCPU-minutes."]}}